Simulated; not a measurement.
{"formula": "Ca2Ru2Si2B", "space_group": "C2/m", "property": "Mössbauer parameters", "of": {"nucleus": "99Ru"}, "method": {"name": "r²SCAN", "program": "dft", "known_error": "In our tests its isomer shifts missed 11 measured ones by 0.06 mm/s on average, of a range of 1.9."}, "notes": ["The parameters are for atoms at rest. Velocities are for the γ ray of 89.4 keV. The coupling is eQVzz, for the excited level's tabulated quadrupole moment Q of +231 mb (Stone, IAEA, INDC(NDS)-0833, 2021).", "The isomer shift is against Ru metal, from the density at the nucleus by a straight line that is fitted to the measured shifts of 11 sites. Four of those are complex ions, which we calculated in salts of our own choice. We haven't compared this nucleus's calculated couplings with measured ones."], "structure": {"cell": {"a": 10.861, "b": 4.197, "c": 7.192, "beta": 130.59}, "sites": [["Ca", "4i", 0.4303, 0, 0.1681], ["Ru", "4i", 0.2115, 0, 0.3237], ["Si", "4i", 0.159, 0, 0.5981], ["B", "2a", 0, 0, 0]], "relaxed_in": "r²SCAN", "starting_structure": "a calculated one from the Alexandria database"}, "values": {"sites": {"Ru": {"isomer_shift_mm_per_s": -0.11, "quadrupole_coupling_mm_per_s": 0.45, "Vzz_1e21_V_per_m2": 5.79, "asymmetry": 0.38, "Vzz_axis": "at 15° to its shortest bond (to B)"}}}, "ground_state": {"method": "r²SCAN", "program": "dft", "energy_above_hull_meV_per_atom": 31, "magnetic_order": "none"}, "notes_on_the_results": {"notes": ["By Löwdin's projections, Ru's d orbitals hold 7.47 electrons, and dxy + dx²−y² − (dxz + dyz)/2 − dz² is +0.04, with z along the axis of Vzz. These counts move charge from anions to cations, so they compare only between sites with like neighbours, and to about 0.03 electron. A positive imbalance makes Vzz more positive, but uneven p orbitals, which aren't counted, often outweigh it."]}, "run_times": {"this_property": ["r²SCAN single point with electric field gradients, 2 runs (7 atoms): 10 s (1,512 k-points) and 21 s (3,456 k-points) on 16 vCPUs (AMD EPYC).", "r²SCAN single point (7 atoms, 720 k-points): 7 s on 16 vCPUs (AMD EPYC).", "Together these used 10 vCPU-minutes."]}}